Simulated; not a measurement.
{"formula": "Rb3AlO3", "space_group": "C2/m", "property": "large polarons", "method": {"name": "r²SCAN, by Fröhlich's model and Feynman's solution of it, from the band masses, the Born charges and the vibrations at Γ", "program": "dft", "known_error": "In our tests on six simple semiconductors and halides, the electrons' coupling lay within 20% of the value that follows from measurements in five (listed by Devreese, arXiv:cond-mat/0004497) and was half of it in CuCl (whose measured phonon we took from memory), and holes, edges of d or f bands and compounds of Pb, Bi or Po weren't tested."}, "notes": ["Masses are in electron masses, at the polar phonons' energy from each band edge, and α is the Fröhlich coupling. The model leaves out short-range forces, which can trap a carrier whatever its α.", "Here k is in the reciprocal vectors of the cell that is given.", "The remaining notes are on the crystal's structure and ground state.", "The gap in r²SCAN is typically 20 to 30% too narrow, by our tests."], "caution": "The crystal's structure or ground state is in some doubt; see the notes after the results.", "values": {"electron_frohlich_coupling": 3.22, "electron_polaron_binding_meV": 119, "electron_polaron_mass_m_e": 0.79, "hole_frohlich_coupling": null, "hole_polaron_binding_meV": null, "hole_polaron_mass_m_e": null, "mean_longitudinal_polar_phonon_meV": 35}, "structure": {"cell": {"a": 7.27, "b": 11.414, "c": 6.773, "beta": 104.38}, "sites": [["Rb", "4g", 0, 0.1974, 0], ["Rb", "4h", 0, 0.268, 0.5], ["Rb", "4i", 0.3701, 0, 0.1528], ["Al", "4i", 0.1566, 0, 0.6457], ["O", "4i", 0.0979, 0, 0.3662], ["O", "8j", 0.226, 0.3735, 0.2387]], "relaxed_in": "r²SCAN", "starting_structure": "a calculated one from the Materials Project"}, "ground_state": {"method": "r²SCAN", "program": "dft", "energy_above_hull_meV_per_atom": 0, "magnetic_order": "none"}, "notes_on_the_results": {"notes": ["ε∞ is 2.77 and ε₀ is 8.71, and 1/ε∞ − 1/ε₀, as a mean over directions, is 0.246. The longitudinal polar modes that screen most lie between 16 and 93 meV. One mean stands for them only roughly.", "Electrons, at Γ: the conductivity mass is 0.40, and α uses ⟨√m⟩² = 0.40. Summed over the polar modes, α is 3.22, and with a mean phonon of 35 meV the length √(ħ/2mω) is 16.4 Å. The polaron is bound by 119 meV, and its mass is 0.79.", "Holes, at Γ: the conductivity mass is 4.6, and α uses ⟨√m⟩² = 4.7, over 2 bands. Summed over the polar modes, α is 11.05, and with a mean phonon of 35 meV the length √(ħ/2mω) is 4.8 Å. The polaron is bound by 555 meV, and its mass is 960. The bands' mixing, which is left out, would make the polaron heavier. By direction and band, the masses run from about 3.2 to 11 or more, so one mass stands for them only roughly. The polaron's binding and mass are unsure, since so strongly coupled a carrier may well trap itself and hop, which a large polaron's model doesn't describe. None of these numbers for the holes counts as a value, since in r²SCAN another valley at the zone-boundary point k = (0, 1, 0.5), or a flat stretch of the band, lies within 0.05 eV of their edge, and the model leaves that out.", "The remaining notes are on the crystal's structure and ground state.", "Learned potentials relaxed some other structures of this formula and put them higher, and DFT didn't calculate them, so one may still be lower."]}, "run_times": {"this_property": ["r²SCAN DFPT Γ-point phonons, permittivity and Born charges with their ground state (14 atoms, 32 k-points, further k-points of its own for the field's response): 51 s on 4 vCPUs (AMD EPYC 9R45).", "r²SCAN single point with band energies (14 atoms, 32 k-points, bands at 105 k-points): 14 s on 16 vCPUs (Intel Xeon).", "r²SCAN single point with band energies, 3 runs (14 atoms, 32 k-points, bands at 5 k-points): 6 to 11 s each on 4 vCPUs (Intel Xeon), summing to 27 s.", "Together these used 8.9 vCPU-minutes."]}}